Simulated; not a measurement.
{"formula": "Rb4Ce3PuS8", "space_group": "R-3m", "property": "electric field gradients and quadrupole couplings", "method": {"name": "r²SCAN+rVV10", "program": "dft", "known_error": "In our tests on 74 crystals, none a known magnet or with a U, 83 quadrupole couplings lay typically 10% from the measured ones, but small ones can be far off, and in four salts with nearly degenerate d orbitals Fe's Mössbauer splittings were mostly 1.6 to 3 times too large."}, "notes": ["The gradients are for atoms at rest. Vzz is the tensor's principal value of largest size. A coupling is the size of eQVzz/h, for the isotope's tabulated quadrupole moment Q (Stone, IAEA, INDC(NDS)-0833, 2021). A site's number counts its element's sites in the structure's order.", "Spin–orbit coupling is left out, which can move the gradients at and beside Ce and Pu. In our tests it moved some heavy elements' by next to nothing, and Bi's in Bi₂Se₃ by over half.", "The remaining notes are on the crystal's structure and ground state.", "r²SCAN leaves the 4f electron of trivalent Ce at the Fermi level, which can make an insulator a metal. A partly filled 4f shell has several states in r²SCAN, and a calculation can end in one that is up to 0.1 eV per atom above the lowest.", "A partly filled 5f shell has several states in r²SCAN, and a calculation can end in one that is up to 0.1 eV per atom above the lowest, with another gap and another ranking of the magnetic orders.", "r²SCAN puts the filled 5f levels of plutonium too high and the empty ones too low, so the real gap may be much wider than r²SCAN's.", "r²SCAN+rVV10 can choose the wrong magnetic order, or give one to a crystal that really has none."], "caution": "The crystal's structure or ground state is in some doubt; see the notes after the results.", "structure": {"cell": {"a": 8.447, "c": 22.766}, "sites": [["Rb", "3a", 0, 0, 0], ["Rb", "9e", 0.5, 0, 0], ["Ce", "9d", 0.5, 0, 0.5], ["Pu", "3b", 0, 0, 0.5], ["S", "6c", 0, 0, 0.2333], ["S", "18h", 0.1646, 0.8354, 0.5659]], "relaxed_in": "r²SCAN+rVV10", "starting_structure": "a calculated one from the Alexandria database"}, "values": {"sites": {"Rb1": {"Vzz_1e21_V_per_m2": -4.95, "asymmetry": 0.0, "Vzz_axis": "along c", "isotope": "87Rb", "quadrupole_coupling_size_MHz": 16.0, "highest_NQR_line_MHz": 7.99}, "Rb2": {"Vzz_1e21_V_per_m2": -5.34, "asymmetry": 0.06, "Vzz_axis": "along c", "isotope": "87Rb", "quadrupole_coupling_size_MHz": 17.2, "highest_NQR_line_MHz": 8.62}, "Ce": {"Vzz_1e21_V_per_m2": null}, "Pu": {"Vzz_1e21_V_per_m2": null}, "S1": {"Vzz_1e21_V_per_m2": 0.41, "asymmetry": 0.21, "isotope": "33S", "quadrupole_coupling_size_MHz": 0.682, "highest_NQR_line_MHz": 0.344}, "S2": {"Vzz_1e21_V_per_m2": 0.8, "asymmetry": 0.47, "isotope": "33S", "quadrupole_coupling_size_MHz": 1.34, "highest_NQR_line_MHz": 0.696}}}, "ground_state": {"method": "r²SCAN+rVV10", "program": "dft", "energy_above_hull_meV_per_atom": 0, "magnetic_order": "ferromagnetic", "kind_of_order_is_decided_in_this_method": false}, "notes_on_the_results": {"notes": ["In 10²¹ V/m², Vzz comes out as +5.51 (asymmetry 0.02) at Ce and +15.5 (asymmetry 0.01) at Pu. That isn't given as a value, since the f shell may be partly filled, and this calculation can't be relied on for which of its orbitals are filled.", "The gradients are those of the magnetic state, whose order, uneven filling of the orbitals or slight distortion can give a site a gradient or an asymmetry that the structure's symmetry forbids. Where it makes a site's atoms differ, the largest is given. Vzz runs from +5.33 to +5.51 at Ce and from +0.69 to +0.80 at S2. An NQR line leaves out the hyperfine field of that order, which would split it.", "The remaining notes are on the crystal's structure and ground state.", "The ground state's moments on plutonium are the spins alone, without the orbital moments that spin–orbit coupling brings. The real moments on plutonium, and their order, may be quite different, or they may vanish.", "The magnetic order is undecided, since the lowest states are too close to rank with confidence.", "A distortion to a lower symmetry strains the crystal by up to 0.2%, which is averaged out in the structure that is given."]}, "run_times": {"this_property": ["r²SCAN+rVV10 single point with electric field gradients (16 atoms, 84 k-points, spin-polarised): 3.4 min on 16 vCPUs (Intel Xeon)."]}}